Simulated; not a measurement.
{"formula": "CdGa4Sb4Se", "space_group": "R3m", "property": "second-order optical susceptibility", "method": {"name": "r²SCAN perturbation theory to third order, for the electrons at low frequency with the ions held, on the structure from r²SCAN+rVV10", "program": "The DFT code, with our own scripts for the figures over directions", "known_error": "The error of these figures isn't known, since our tests against measurement counted no such run."}, "notes": ["The response has local fields but no excitons, and keeps r²SCAN's own gap, which is about 0.5 eV on its k-mesh, though a mesh can miss the band edges.", "If spin–orbit coupling, which this response leaves out, makes the real gap narrower than r²SCAN's is without it, the electrons' response is probably larger, and if it closes or inverts the gap these values don't hold.", "The remaining notes are on the crystal's structure and ground state.", "The ground state's two gaps alone don't show whether spin–orbit coupling has inverted the bands.", "With spin–orbit coupling a gap in r²SCAN+rVV10 is usually too narrow, unless the bands are inverted, so it needn't be nearer the real one than the gap without."], "caution": "Some of these results are doubtful; see the notes after them.", "values": {"powder_d_pm_per_V": null, "largest_d_with_pump_and_harmonic_polarised_alike_pm_per_V": null}, "structure": {"cell": {"a": 4.312, "c": 53.007}, "sites": [["Cd", "3a", 0, 0, 0], ["Ga", "3a", 0, 0, 0.1981], ["Ga", "3a", 0, 0, 0.3986], ["Ga", "3a", 0, 0, 0.5979], ["Ga", "3a", 0, 0, 0.7982], ["Sb", "3a", 0, 0, 0.1481], ["Sb", "3a", 0, 0, 0.5479], ["Sb", "3a", 0, 0, 0.7481], ["Sb", "3a", 0, 0, 0.9478], ["Se", "3a", 0, 0, 0.3526]], "relaxed_in": "r²SCAN+rVV10", "starting_structure": "a calculated one, made by putting other elements into a structure from the Materials Project or the Crystallography Open Database and relaxing it with the learned potential PET-OMat"}, "ground_state": {"method": "r²SCAN+rVV10", "program": "dft", "energy_above_hull_meV_per_atom": 7, "magnetic_order": "none"}, "notes_on_the_results": {"notes": ["This run failed a check, so its figures are only in these notes, as calculated, and aren't given as values. In r²SCAN+rVV10 the least direct gap is only 0.46 eV, under our limit of 0.7 eV, below which a response of third order depends strongly on the gap, and may not be converged.", "d = χ⁽²⁾/2 in pm/V, with x along a and z along c: d₃₃ = −256, d₂₂ = +244, d₃₁ = +110, and symmetry gives the rest.", "Kurtz and Perry's root mean square over orientations, as for a powder, is 212 pm/V. With the pump and its harmonic polarised alike, d reaches 296 pm/V, at θ = 74° from z and φ = −30° from x.", "The electrons' refractive index at low frequency is 3.680 for light polarised across c and 3.530 along it. Miller's ratio, the powder's d over the cube of the mean susceptibility of 12.2, is 0.117 pm/V. The run bounds its own numerical error at 0.09 pm/V in an entry of d.", "The remaining notes are on the crystal's structure and ground state.", "In r²SCAN+rVV10, a gap as narrow as this crystal's is often half the real one, or less."]}, "run_times": {"this_property": ["r²SCAN DFPT Raman tensors and χ⁽²⁾ with their ground state (10 atoms, 49 k-points, 784-point k-mesh for the density and further k-points of its own for the field's response): 45 min on 16 vCPUs (AMD EPYC)."]}}